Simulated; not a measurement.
{"formula": "Y2ScIn", "space_group": "Imm2", "property": "orbital make-up of the electronic states", "method": {"name": "r²SCAN, with Löwdin's projections of the states", "program": "our DFT code", "known_error": "In our tests on 61 crystals, our DFT code and VASP agreed within 0.05 eV on a centre and 1 point on a share nine times in ten, but another choice of orbitals often changes a share by 10 to 60% of itself, and typically moves a centre by 0.1 eV, or by 0.3 for an early metal's d and 0.7 for a metal's p."}, "notes": ["Our DFT code projects the states on free atoms' orbitals, made orthogonal by Löwdin's method, and our own script averages over energy, so counts and shares are approximate.", "A shell's centre is the mean energy of the middle 80% of its filled states, over all its element's atoms, and its marks are the means around their 10% and 90% points. Its count includes its share of the bonds, so a formally empty shell has one too.", "Energies are from the Fermi level, and states are counted down to −17 eV. A shell may have gaps between its marks, so its centre is a mean and needn't be a level. Weight in a distant band can pull a mark far out, and the centre too.", "Densities of states are of both spins, and are converged to about 5%, except beside narrow peaks and in dips. Those at the Fermi level are averaged over about 0.1 eV, so beside a steep edge they take in its tail.", "The rest of the states lies in shells that aren't named, such as most elements' outer s, or in no orbital, as between the atoms. Most metals' empty p shells aren't projected on, so their neighbours' counts and shares take in part of that weight.", "The d shells of Y and Sc are wide enough to take in part of the neighbours' states, so their weight in the filled states and at the Fermi level can be too high.", "These states are calculated without spin–orbit coupling, which would split In 5p."], "values": {"filled_shells": {"Y 4d": {"electrons_per_atom": 2.1, "centre_eV": -1.21, "lower_mark_eV": -3.7, "upper_mark_eV": -0.2}, "Sc 3d": {"electrons_per_atom": 1.7, "centre_eV": -0.94, "lower_mark_eV": -2.7, "upper_mark_eV": -0.2}, "In 5s": {"electrons_per_atom": 1.2, "centre_eV": -5.81, "lower_mark_eV": -6.8, "upper_mark_eV": -3.4}, "In 5p": {"electrons_per_atom": 2.5, "centre_eV": -1.93, "lower_mark_eV": -3.7, "upper_mark_eV": -0.6}}, "states_at_the_fermi_level_per_eV_per_atom": 0.94, "mean_states_per_eV_per_atom_in_ranges_from_the_fermi_level": {"−1.5 to 0 eV": 0.95, "−0.3 to 0 eV": 0.73, "0 to 0.3 eV": 1.06, "0 to 1.5 eV": 1.22}, "shares_at_the_fermi_level_percent": {"Y 4d": 54, "Sc 3d": 27, "In 5p": 10, "the rest": 10}, "states_at_the_fermi_level_per_eV_per_atom_of_its_element": {"Y 4d": 1.01, "Sc 3d": 1.01, "In 5s": 0.009, "In 5p": 0.36}}, "structure": {"cell": {"a": 3.797, "b": 5.234, "c": 11.214}, "sites": [["Y", "2a", 0, 0, 0], ["Y", "2b", 0, 0.5, 0.2215], ["Sc", "2a", 0, 0, 0.4447], ["In", "2b", 0, 0.5, 0.7352]], "relaxed_in": "r²SCAN", "starting_structure": "a calculated one from the Alexandria database"}, "ground_state": {"method": "r²SCAN", "program": "our DFT code", "energy_above_hull_meV_per_atom": 60, "magnetic_order": "none"}, "notes_on_the_results": {"notes": ["Within 1.5 eV of the Fermi level the density of states, per eV and atom and averaged over about 0.1 eV, is highest (2.00) at +1.45 eV. Within 1.5 eV of the Fermi level it is lowest (0.65) at −1.25 eV.", "The remaining notes are on the crystal's structure and ground state.", "Another structure of this formula, one from Alexandria in space group P2_1/m, lies 17 meV per atom below the crystal."]}, "run_times": {"this_property": ["Our DFT code, r²SCAN single point with density of states (4 atoms, 10×10×10 k-mesh, 18×18×18 k-mesh for the density of states): 61 s on 16 vCPUs (Intel Xeon)."]}}